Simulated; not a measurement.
{"formula": "BaNi5As2", "space_group": "Immm", "property": "electric field gradients and quadrupole couplings", "method": {"name": "r²SCAN", "program": "our DFT code", "known_error": "In our tests on 74 crystals, none a known magnet or with a U, 83 quadrupole couplings lay typically 10% from the measured ones, but small ones can be far off, and in four salts with nearly degenerate d orbitals Fe's Mössbauer splittings were mostly 1.6 to 3 times too large."}, "notes": ["The gradients are for atoms at rest. Vzz is the tensor's principal value of largest size. A coupling is the size of eQVzz/h, for the isotope's tabulated quadrupole moment Q (Stone, IAEA, INDC(NDS)-0833, 2021). A site's number counts its element's sites in the structure's order.", "The gradients are those of the magnetic state, whose order, uneven filling of the orbitals or slight distortion can give a site a gradient or an asymmetry that the structure's symmetry forbids. Where it makes a site's atoms differ, the largest is given. An NQR line leaves out the hyperfine field of that order, which would split it."], "caution": "Some of these results are doubtful; see the notes after them.", "structure": {"cell": {"a": 3.881, "b": 6.641, "c": 9.622}, "sites": [["Ba", "2a", 0, 0, 0], ["Ni", "2d", 0.5, 0, 0.5], ["Ni", "8l", 0, 0.1815, 0.3421], ["As", "4j", 0.5, 0, 0.2643]], "relaxed_in": "r²SCAN", "starting_structure": "a guess, made by putting other elements into a known structure and scaling its cell"}, "values": {"sites": {"Ba": {"Vzz_1e21_V_per_m2": -6.4, "asymmetry": 0.36, "isotope": "137Ba", "quadrupole_coupling_size_MHz": 36.5, "highest_NQR_line_MHz": 18.6}, "Ni1": {"Vzz_1e21_V_per_m2": -0.81, "asymmetry": 0.09, "isotope": "61Ni", "quadrupole_coupling_size_MHz": 3.16, "highest_NQR_line_MHz": 1.58}, "Ni2": {"Vzz_1e21_V_per_m2": -1.33, "asymmetry": 0.09, "isotope": "61Ni", "quadrupole_coupling_size_MHz": 5.2, "highest_NQR_line_MHz": 2.6}, "As": {"Vzz_1e21_V_per_m2": -6.72, "asymmetry": 0.61, "Vzz_axis": "along c (towards a neighbouring Ni)", "isotope": "75As", "quadrupole_coupling_size_MHz": 50.5, "highest_NQR_line_MHz": 26.8}}}, "ground_state": {"method": "r²SCAN", "program": "our DFT code", "energy_above_hull_meV_per_atom": 189, "magnetic_order": "ferromagnetic", "kind_of_order_is_decided_in_this_method": false}, "notes_on_the_results": {"notes": ["By Löwdin's projections, As's p orbital along the axis of Vzz holds 1.33 electrons, and the two across it 1.29 each on average. These counts move charge from anions to cations, so they compare only between sites with like neighbours, and to about 0.03 electron. In our tests an imbalance of under 0.2 electron followed the gradient poorly.", "The gradient at Ni1 and Ni2 is less sure than the known error says. In our repeats of gradients over 0.3 × 10²¹ V/m² that passed our other checks, our DFT code's and VASP's sizes differed by over a quarter at 17 of 48 sites of Ni and 12 of 44 of Ir, against 4% of all others.", "At Ba, Ni1 and Ni2, a coarser mesh of k-points may change the gradient by up to a quarter, or by 0.04 × 10²¹ V/m² where it is small.", "The remaining notes are on the crystal's structure and ground state.", "The magnetic order is undecided, since the lowest states are too close to rank with confidence. DFT often gives a metal weak moments that the real one lacks, so this one's may not be real."]}, "run_times": {"this_property": ["Our DFT code, r²SCAN single point with electric field gradients, 2 runs (8 atoms, spin-polarised): 80 s (1,728 k-points) and 2.8 min (3,600 k-points) on 16 vCPUs (AMD EPYC).", "Our DFT code, r²SCAN single point (8 atoms, 675 k-points, spin-polarised): 61 s on 16 vCPUs (AMD EPYC).", "Together these used 83 vCPU-minutes."]}}